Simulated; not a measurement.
{"series": "on β-Si₃N₄(0001) with 6.0 NH₂ and 6.0 NH per nm²: AlL₃ binds at N–H and loses L as HL", "what_changes": "the ligand L", "about": "These values are gathered from the members' own records, and the series may have further members that aren't given here. A pair of members is compared in the methods that have both. The methods disagree on it if two put it in opposite orders, each by more than any stated margin, and it's otherwise too close to tell if one is within that margin. Signs are counted likewise. A percentage is null where the mean size is within the margin. Agreement between methods doesn't show that they're right.", "quantities": [{"quantity": "the barrier from the lowest earlier minimum on the surface to the saddle, in eV", "methods_and_checks": ["Plane-wave PAW DFT on slabs in the DFT code, with no zero-point terms. A learned potential proposed the structures, r²SCAN+rVV10 converged them, and any other method is a single point on those. This sort of step missed our check against measurements. Against 4 measured apparent activation energies, of silanes with silica's OH and of water with Al–CH₃, with zero-point terms added, r²SCAN+rVV10 was off by 0.27 eV on average (31% of their mean size), and too low in 2. On the same structures the error was 0.26 eV (30%) in HSE06-D3(BJ), 0.28 eV (33%) in rev-vdW-DF2, 0.48 eV (56%) in RPBE. Of 5 differences over 0.3 eV between those cases, r²SCAN+rVV10 had the right sign in 3, and was off by 0.45 eV (55%) on average. One reference was measured in supercritical CO₂, and one is our slope through two measured rates. No barrier of a metal precursor, or on a nitride, was checked. As a rough test of energies, one molecule's ligand exchanges in r²SCAN+rVV10 released this share of a whole cycle's measured heat, which includes the film's condensation: 72% for Al₂O₃. RPBE has no dispersion term, so can put a state that dispersion binds, as it does a large adsorbed molecule, far too high. The methods' agreement is therefore also counted without it. A value “on a cluster” is a hybrid's on the slab, corrected to the named method on a cluster that is cut from it, and so isn't independent of that hybrid's."], "members": [{"member": "Cl (monomer)", "note": "Its own record lists a doubt. Its saddle is very loose, or another motion's.", "r²SCAN+rVV10": 1.41, "CCSD(T) on a cluster": 1.42, "HSE06-D3(BJ)": 1.39, "rev-vdW-DF2": 1.34, "RPBE": 1.52, "ωB97M-V": 1.39}, {"member": "Et (monomer)", "r²SCAN+rVV10": 1.15, "CCSD(T) on a cluster": 1.36, "HSE06-D3(BJ)": 1.2, "rev-vdW-DF2": 1.1, "RPBE": 1.2, "ωB97M-V": 1.34}, {"member": "Me (monomer)", "r²SCAN+rVV10": 1.16, "CCSD(T) on a cluster": 1.37, "HSE06-D3(BJ)": 1.22, "rev-vdW-DF2": 1.1, "RPBE": 1.13, "ωB97M-V": 1.35}], "agreement": {"margin": 0.03, "all methods but CCSD(T) on a cluster and RPBE": {"on_each_member's_sign": {"agree": 3, "disagree": 0}, "on_each_pair's_order": {"agree": 2, "disagree": 0, "too_close_to_tell": 1}}, "all methods": {"on_each_member's_sign": {"agree": 3, "disagree": 0}, "on_each_pair's_order": {"agree": 2, "disagree": 0, "too_close_to_tell": 1}}, "HSE06-D3(BJ) against r²SCAN+rVV10": {"on_each_member's_sign": {"agree": 3, "disagree": 0}, "on_each_pair's_order": {"agree": 2, "disagree": 0, "too_close_to_tell": 1}, "mean_difference": 0.03, "mean_absolute_difference_as_percent_of_the_mean_size": 3.5, "mean_absolute_difference_in_changes_between_members_as_percent_of_their_mean_size": 30.8}, "rev-vdW-DF2 against r²SCAN+rVV10": {"on_each_member's_sign": {"agree": 3, "disagree": 0}, "on_each_pair's_order": {"agree": 2, "disagree": 0, "too_close_to_tell": 1}, "mean_difference": -0.06, "mean_absolute_difference_as_percent_of_the_mean_size": 4.8, "mean_absolute_difference_in_changes_between_members_as_percent_of_their_mean_size": 7.7}, "ωB97M-V against r²SCAN+rVV10": {"on_each_member's_sign": {"agree": 3, "disagree": 0}, "on_each_pair's_order": {"agree": 2, "disagree": 0, "too_close_to_tell": 1}, "mean_difference": 0.12, "mean_absolute_difference_as_percent_of_the_mean_size": 10.8, "mean_absolute_difference_in_changes_between_members_as_percent_of_their_mean_size": 80.8}, "CCSD(T) on a cluster against r²SCAN+rVV10": {"on_each_member's_sign": {"agree": 3, "disagree": 0}, "on_each_pair's_order": {"agree": 2, "disagree": 0, "too_close_to_tell": 1}, "mean_difference": 0.143, "mean_absolute_difference_as_percent_of_the_mean_size": 11.6, "mean_absolute_difference_in_changes_between_members_as_percent_of_their_mean_size": 76.9}, "RPBE against r²SCAN+rVV10": {"on_each_member's_sign": {"agree": 3, "disagree": 0}, "on_each_pair's_order": {"agree": 2, "disagree": 0, "too_close_to_tell": 1}, "mean_difference": 0.0433, "mean_absolute_difference_as_percent_of_the_mean_size": 5.1, "mean_absolute_difference_in_changes_between_members_as_percent_of_their_mean_size": 53.8}}}, {"quantity": "the largest rise on the whole way from the reactants to the products, any desorption included, in eV", "methods_and_checks": ["Plane-wave PAW DFT on slabs in the DFT code, with no zero-point terms. A learned potential proposed the structures, r²SCAN+rVV10 converged them, and any other method is a single point on those. This sort of step missed our check against measurements. Against 4 measured apparent activation energies, of silanes with silica's OH and of water with Al–CH₃, with zero-point terms added, r²SCAN+rVV10 was off by 0.27 eV on average (31% of their mean size), and too low in 2. On the same structures the error was 0.26 eV (30%) in HSE06-D3(BJ), 0.28 eV (33%) in rev-vdW-DF2, 0.48 eV (56%) in RPBE. Of 5 differences over 0.3 eV between those cases, r²SCAN+rVV10 had the right sign in 3, and was off by 0.45 eV (55%) on average. One reference was measured in supercritical CO₂, and one is our slope through two measured rates. No barrier of a metal precursor, or on a nitride, was checked. As a rough test of energies, one molecule's ligand exchanges in r²SCAN+rVV10 released this share of a whole cycle's measured heat, which includes the film's condensation: 72% for Al₂O₃. RPBE has no dispersion term, so can put a state that dispersion binds, as it does a large adsorbed molecule, far too high. The methods' agreement is therefore also counted without it. A value “on a cluster” is a hybrid's on the slab, corrected to the named method on a cluster that is cut from it, and so isn't independent of that hybrid's."], "members": [{"member": "Cl (monomer)", "note": "Its own record lists a doubt.", "r²SCAN+rVV10": 1.78, "CCSD(T) on a cluster": 1.75, "HSE06-D3(BJ)": 1.76, "rev-vdW-DF2": 1.66, "RPBE": 1.52, "ωB97M-V": 1.74}, {"member": "Et (monomer)", "r²SCAN+rVV10": 1.15, "CCSD(T) on a cluster": 1.36, "HSE06-D3(BJ)": 1.2, "rev-vdW-DF2": 1.1, "RPBE": 1.2, "ωB97M-V": 1.34}, {"member": "Me (monomer)", "r²SCAN+rVV10": 1.16, "CCSD(T) on a cluster": 1.37, "HSE06-D3(BJ)": 1.22, "rev-vdW-DF2": 1.1, "RPBE": 1.13, "ωB97M-V": 1.35}], "agreement": {"margin": 0.03, "all methods but CCSD(T) on a cluster and RPBE": {"on_each_member's_sign": {"agree": 3, "disagree": 0}, "on_each_pair's_order": {"agree": 2, "disagree": 0, "too_close_to_tell": 1}}, "all methods": {"on_each_member's_sign": {"agree": 3, "disagree": 0}, "on_each_pair's_order": {"agree": 2, "disagree": 0, "too_close_to_tell": 1}}, "HSE06-D3(BJ) against r²SCAN+rVV10": {"on_each_member's_sign": {"agree": 3, "disagree": 0}, "on_each_pair's_order": {"agree": 2, "disagree": 0, "too_close_to_tell": 1}, "mean_difference": 0.03, "mean_absolute_difference_as_percent_of_the_mean_size": 3.2, "mean_absolute_difference_in_changes_between_members_as_percent_of_their_mean_size": 12.7}, "rev-vdW-DF2 against r²SCAN+rVV10": {"on_each_member's_sign": {"agree": 3, "disagree": 0}, "on_each_pair's_order": {"agree": 2, "disagree": 0, "too_close_to_tell": 1}, "mean_difference": -0.0767, "mean_absolute_difference_as_percent_of_the_mean_size": 5.6, "mean_absolute_difference_in_changes_between_members_as_percent_of_their_mean_size": 11.1}, "ωB97M-V against r²SCAN+rVV10": {"on_each_member's_sign": {"agree": 3, "disagree": 0}, "on_each_pair's_order": {"agree": 2, "disagree": 0, "too_close_to_tell": 1}, "mean_difference": 0.113, "mean_absolute_difference_as_percent_of_the_mean_size": 10.3, "mean_absolute_difference_in_changes_between_members_as_percent_of_their_mean_size": 36.5}, "CCSD(T) on a cluster against r²SCAN+rVV10": {"on_each_member's_sign": {"agree": 3, "disagree": 0}, "on_each_pair's_order": {"agree": 2, "disagree": 0, "too_close_to_tell": 1}, "mean_difference": 0.13, "mean_absolute_difference_as_percent_of_the_mean_size": 11.0, "mean_absolute_difference_in_changes_between_members_as_percent_of_their_mean_size": 38.1}, "RPBE against r²SCAN+rVV10": {"on_each_member's_sign": {"agree": 3, "disagree": 0}, "on_each_pair's_order": {"agree": 2, "disagree": 0, "too_close_to_tell": 1}, "mean_difference": -0.08, "mean_absolute_difference_as_percent_of_the_mean_size": 8.3, "mean_absolute_difference_in_changes_between_members_as_percent_of_their_mean_size": 49.2}}}, {"quantity": "the saddle's energy from the gas, in eV", "methods_and_checks": ["Plane-wave PAW DFT on slabs in the DFT code, with no zero-point terms. A learned potential proposed the structures, r²SCAN+rVV10 converged them, and any other method is a single point on those. This sort of step missed our check against measurements. Against 4 measured apparent activation energies, of silanes with silica's OH and of water with Al–CH₃, with zero-point terms added, r²SCAN+rVV10 was off by 0.27 eV on average (31% of their mean size), and too low in 2. On the same structures the error was 0.26 eV (30%) in HSE06-D3(BJ), 0.28 eV (33%) in rev-vdW-DF2, 0.48 eV (56%) in RPBE. Of 5 differences over 0.3 eV between those cases, r²SCAN+rVV10 had the right sign in 3, and was off by 0.45 eV (55%) on average. One reference was measured in supercritical CO₂, and one is our slope through two measured rates. No barrier of a metal precursor, or on a nitride, was checked. As a rough test of energies, one molecule's ligand exchanges in r²SCAN+rVV10 released this share of a whole cycle's measured heat, which includes the film's condensation: 72% for Al₂O₃. RPBE has no dispersion term, so can put a state that dispersion binds, as it does a large adsorbed molecule, far too high. The methods' agreement is therefore also counted without it. A value “on a cluster” is a hybrid's on the slab, corrected to the named method on a cluster that is cut from it, and so isn't independent of that hybrid's."], "members": [{"member": "Cl (monomer)", "note": "Its own record lists a doubt. Its saddle is very loose, or another motion's.", "r²SCAN+rVV10": -0.98, "CCSD(T) on a cluster": -0.95, "HSE06-D3(BJ)": -1.17, "rev-vdW-DF2": -0.84, "RPBE": 0.17, "ωB97M-V": -0.98}, {"member": "Et (monomer)", "r²SCAN+rVV10": -0.48, "CCSD(T) on a cluster": -0.32, "HSE06-D3(BJ)": -0.52, "rev-vdW-DF2": -0.32, "RPBE": 0.95, "ωB97M-V": -0.29}, {"member": "Me (monomer)", "r²SCAN+rVV10": -0.32, "CCSD(T) on a cluster": -0.13, "HSE06-D3(BJ)": -0.34, "rev-vdW-DF2": -0.2, "RPBE": 0.64, "ωB97M-V": -0.11}], "agreement": {"margin": 0.03, "all methods but CCSD(T) on a cluster and RPBE": {"on_each_member's_sign": {"agree": 3, "disagree": 0}, "on_each_pair's_order": {"agree": 3, "disagree": 0}}, "all methods": {"on_each_member's_sign": {"agree": 0, "disagree": 3}, "on_each_pair's_order": {"agree": 2, "disagree": 1}}, "HSE06-D3(BJ) against r²SCAN+rVV10": {"on_each_member's_sign": {"agree": 3, "disagree": 0}, "on_each_pair's_order": {"agree": 3, "disagree": 0}, "mean_difference": -0.0833, "mean_absolute_difference_as_percent_of_the_mean_size": 14.0, "mean_absolute_difference_in_changes_between_members_as_percent_of_their_mean_size": 25.8}, "rev-vdW-DF2 against r²SCAN+rVV10": {"on_each_member's_sign": {"agree": 3, "disagree": 0}, "on_each_pair's_order": {"agree": 3, "disagree": 0}, "mean_difference": 0.14, "mean_absolute_difference_as_percent_of_the_mean_size": 23.6, "mean_absolute_difference_in_changes_between_members_as_percent_of_their_mean_size": 6.1}, "ωB97M-V against r²SCAN+rVV10": {"on_each_member's_sign": {"agree": 3, "disagree": 0}, "on_each_pair's_order": {"agree": 3, "disagree": 0}, "mean_difference": 0.133, "mean_absolute_difference_as_percent_of_the_mean_size": 22.5, "mean_absolute_difference_in_changes_between_members_as_percent_of_their_mean_size": 31.8}, "CCSD(T) on a cluster against r²SCAN+rVV10": {"on_each_member's_sign": {"agree": 3, "disagree": 0}, "on_each_pair's_order": {"agree": 3, "disagree": 0}, "mean_difference": 0.127, "mean_absolute_difference_as_percent_of_the_mean_size": 21.3, "mean_absolute_difference_in_changes_between_members_as_percent_of_their_mean_size": 24.2}, "RPBE against r²SCAN+rVV10": {"on_each_member's_sign": {"agree": 0, "disagree": 3}, "on_each_pair's_order": {"agree": 2, "disagree": 1}, "mean_difference": 1.18, "mean_absolute_difference_as_percent_of_the_mean_size": 198.9, "mean_absolute_difference_in_changes_between_members_as_percent_of_their_mean_size": 71.2}}}, {"quantity": "the adsorption energy, in eV", "methods_and_checks": ["Plane-wave PAW DFT on slabs in the DFT code, with no zero-point terms. A learned potential proposed the structures, r²SCAN+rVV10 converged them, and any other method is a single point on those. This sort of step missed our check against measurements. Against 4 measured apparent activation energies, of silanes with silica's OH and of water with Al–CH₃, with zero-point terms added, r²SCAN+rVV10 was off by 0.27 eV on average (31% of their mean size), and too low in 2. On the same structures the error was 0.26 eV (30%) in HSE06-D3(BJ), 0.28 eV (33%) in rev-vdW-DF2, 0.48 eV (56%) in RPBE. Of 5 differences over 0.3 eV between those cases, r²SCAN+rVV10 had the right sign in 3, and was off by 0.45 eV (55%) on average. One reference was measured in supercritical CO₂, and one is our slope through two measured rates. No barrier of a metal precursor, or on a nitride, was checked. As a rough test of energies, one molecule's ligand exchanges in r²SCAN+rVV10 released this share of a whole cycle's measured heat, which includes the film's condensation: 72% for Al₂O₃. RPBE has no dispersion term, so can put a state that dispersion binds, as it does a large adsorbed molecule, far too high. The methods' agreement is therefore also counted without it. A value “on a cluster” is a hybrid's on the slab, corrected to the named method on a cluster that is cut from it, and so isn't independent of that hybrid's."], "members": [{"member": "Cl (monomer)", "note": "Its own record lists a doubt.", "r²SCAN+rVV10": -2.4, "CCSD(T) on a cluster": -2.36, "HSE06-D3(BJ)": -2.56, "rev-vdW-DF2": -2.18, "RPBE": -1.35, "ωB97M-V": -2.37}, {"member": "Et (monomer)", "r²SCAN+rVV10": -1.63, "CCSD(T) on a cluster": -1.67, "HSE06-D3(BJ)": -1.72, "rev-vdW-DF2": -1.42, "RPBE": -0.24, "ωB97M-V": -1.63}, {"member": "Me (monomer)", "r²SCAN+rVV10": -1.48, "CCSD(T) on a cluster": -1.5, "HSE06-D3(BJ)": -1.57, "rev-vdW-DF2": -1.3, "RPBE": -0.5, "ωB97M-V": -1.46}], "agreement": {"margin": 0.03, "all methods but CCSD(T) on a cluster and RPBE": {"on_each_member's_sign": {"agree": 3, "disagree": 0}, "on_each_pair's_order": {"agree": 3, "disagree": 0}}, "all methods": {"on_each_member's_sign": {"agree": 3, "disagree": 0}, "on_each_pair's_order": {"agree": 2, "disagree": 1}}, "HSE06-D3(BJ) against r²SCAN+rVV10": {"on_each_member's_sign": {"agree": 3, "disagree": 0}, "on_each_pair's_order": {"agree": 3, "disagree": 0}, "mean_difference": -0.113, "mean_absolute_difference_as_percent_of_the_mean_size": 6.2, "mean_absolute_difference_in_changes_between_members_as_percent_of_their_mean_size": 7.6}, "rev-vdW-DF2 against r²SCAN+rVV10": {"on_each_member's_sign": {"agree": 3, "disagree": 0}, "on_each_pair's_order": {"agree": 3, "disagree": 0}, "mean_difference": 0.203, "mean_absolute_difference_as_percent_of_the_mean_size": 11.1, "mean_absolute_difference_in_changes_between_members_as_percent_of_their_mean_size": 4.3}, "ωB97M-V against r²SCAN+rVV10": {"on_each_member's_sign": {"agree": 3, "disagree": 0}, "on_each_pair's_order": {"agree": 3, "disagree": 0}, "mean_difference": 0.0167, "mean_absolute_difference_as_percent_of_the_mean_size": 0.9, "mean_absolute_difference_in_changes_between_members_as_percent_of_their_mean_size": 3.3}, "CCSD(T) on a cluster against r²SCAN+rVV10": {"on_each_member's_sign": {"agree": 3, "disagree": 0}, "on_each_pair's_order": {"agree": 3, "disagree": 0}, "mean_difference": -0.00667, "mean_absolute_difference_as_percent_of_the_mean_size": 1.8, "mean_absolute_difference_in_changes_between_members_as_percent_of_their_mean_size": 8.7}, "RPBE against r²SCAN+rVV10": {"on_each_member's_sign": {"agree": 3, "disagree": 0}, "on_each_pair's_order": {"agree": 2, "disagree": 1}, "mean_difference": 1.14, "mean_absolute_difference_as_percent_of_the_mean_size": 62.1, "mean_absolute_difference_in_changes_between_members_as_percent_of_their_mean_size": 44.6}}}, {"quantity": "the reaction energy, in eV", "methods_and_checks": ["Plane-wave PAW DFT on slabs in the DFT code, with no zero-point terms. A learned potential proposed the structures, r²SCAN+rVV10 converged them, and any other method is a single point on those. This sort of step missed our check against measurements. Against 4 measured apparent activation energies, of silanes with silica's OH and of water with Al–CH₃, with zero-point terms added, r²SCAN+rVV10 was off by 0.27 eV on average (31% of their mean size), and too low in 2. On the same structures the error was 0.26 eV (30%) in HSE06-D3(BJ), 0.28 eV (33%) in rev-vdW-DF2, 0.48 eV (56%) in RPBE. Of 5 differences over 0.3 eV between those cases, r²SCAN+rVV10 had the right sign in 3, and was off by 0.45 eV (55%) on average. One reference was measured in supercritical CO₂, and one is our slope through two measured rates. No barrier of a metal precursor, or on a nitride, was checked. As a rough test of energies, one molecule's ligand exchanges in r²SCAN+rVV10 released this share of a whole cycle's measured heat, which includes the film's condensation: 72% for Al₂O₃. RPBE has no dispersion term, so can put a state that dispersion binds, as it does a large adsorbed molecule, far too high. The methods' agreement is therefore also counted without it. A value “on a cluster” is a hybrid's on the slab, corrected to the named method on a cluster that is cut from it, and so isn't independent of that hybrid's."], "members": [{"member": "Cl (monomer)", "note": "Its own record lists a doubt.", "r²SCAN+rVV10": -0.92, "HSE06-D3(BJ)": -1.12, "rev-vdW-DF2": -0.79, "RPBE": 0.1, "ωB97M-V": -0.99}, {"member": "Et (monomer)", "note": "In RPBE another of its products lies lower.", "r²SCAN+rVV10": -2.06, "HSE06-D3(BJ)": -2.13, "rev-vdW-DF2": -1.81, "RPBE": -0.61, "ωB97M-V": -2.1}, {"member": "Me (monomer)", "note": "In RPBE another of its products lies lower.", "r²SCAN+rVV10": -1.78, "HSE06-D3(BJ)": -1.84, "rev-vdW-DF2": -1.57, "RPBE": -0.66, "ωB97M-V": -1.8}], "agreement": {"margin": 0.03, "all methods but RPBE": {"on_each_member's_sign": {"agree": 3, "disagree": 0}, "on_each_pair's_order": {"agree": 3, "disagree": 0}}, "all methods": {"on_each_member's_sign": {"agree": 2, "disagree": 1}, "on_each_pair's_order": {"agree": 2, "disagree": 1}}, "HSE06-D3(BJ) against r²SCAN+rVV10": {"on_each_member's_sign": {"agree": 3, "disagree": 0}, "on_each_pair's_order": {"agree": 3, "disagree": 0}, "mean_difference": -0.11, "mean_absolute_difference_as_percent_of_the_mean_size": 6.9, "mean_absolute_difference_in_changes_between_members_as_percent_of_their_mean_size": 12.3}, "rev-vdW-DF2 against r²SCAN+rVV10": {"on_each_member's_sign": {"agree": 3, "disagree": 0}, "on_each_pair's_order": {"agree": 3, "disagree": 0}, "mean_difference": 0.197, "mean_absolute_difference_as_percent_of_the_mean_size": 12.4, "mean_absolute_difference_in_changes_between_members_as_percent_of_their_mean_size": 10.5}, "ωB97M-V against r²SCAN+rVV10": {"on_each_member's_sign": {"agree": 3, "disagree": 0}, "on_each_pair's_order": {"agree": 3, "disagree": 0}, "mean_difference": -0.0433, "mean_absolute_difference_as_percent_of_the_mean_size": 2.7, "mean_absolute_difference_in_changes_between_members_as_percent_of_their_mean_size": 4.4}, "RPBE against r²SCAN+rVV10": {"on_each_member's_sign": {"agree": 2, "disagree": 1}, "on_each_pair's_order": {"agree": 2, "disagree": 1}, "mean_difference": 1.2, "mean_absolute_difference_as_percent_of_the_mean_size": 75.4, "mean_absolute_difference_in_changes_between_members_as_percent_of_their_mean_size": 37.7}}}]}